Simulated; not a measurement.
{"formula": "Fe3Pd6Cu2", "space_group": "C2/m", "property": "relaxed structure and formation energy", "method": {"name": "r²SCAN", "program": "dft", "known_error": "On magnetic metals in our tests, it missed measured formation enthalpies by 0.08 eV per atom and volumes by 2% on average. Its competing phases and elements may have used any of our builds. Put on one zero, their energies agreed within 0.13 meV per atom in nine of ten, but about one magnetic run in fifty ended in another state."}, "notes": ["A learned potential took the relaxation's first steps, and DFT finished it. No distortion of lower symmetry was looked for, except any that an order of spins or orbitals brings, so the crystal may be unstable against one.", "The hull is built from a list of measured and predicted phases of these elements, in the same method. Most of those were relaxed by a learned potential and then loosely by DFT, which in a few left the potential's cell as it was.", "In our tests the cohesive energies of 22 transition metals missed by 0.4 eV per atom on average, and a compound carries its elements' errors in proportion.", "The states at the Fermi level are averaged over about 0.1 eV.", "A label such as Fe1 counts that element's sites, in the structure's order.", "The formation energy is relative to ferromagnetic bcc Fe, fcc Pd (ferromagnetic in r²SCAN, unlike the real metal; the moments lower that metal by about 10 meV per Pd atom) and fcc Cu.", "Our list of phases has no other structure of this formula, so none was compared.", "r²SCAN puts the magnetic metals Cr, Fe and Co too low in energy beside many of their compounds, so one that has been made can seem unstable, most of all where that element is among its competing phases. In our tests, the formation energies of CoSb, Co₂P, Zr₂Co, HfCo₂, FeGe, FeSi and Cr₃Si lay about 0.1 to 0.2 eV per atom above measured ones, but those of Pt's alloys with Cr or Fe (CrPt₃, FePt, FePt₃ and Fe₃Pt) lay about as far below.", "r²SCAN can give a metal moments that are too large, or that the real one lacks, and can choose the wrong order."], "structure": {"cell": {"a": 13.553, "b": 3.873, "c": 5.971, "beta": 105.67}, "sites": [["Fe", "2a", 0, 0, 0], ["Fe", "4i", 0.0931, 0, 0.4521], ["Pd", "4i", 0.1764, 0, 0.9092], ["Pd", "4i", 0.2778, 0, 0.3717], ["Pd", "4i", 0.4657, 0, 0.2656], ["Cu", "4i", 0.3594, 0, 0.8226]], "relaxed_in": "r²SCAN", "before_relaxation": {"source": "a calculated one from the Alexandria database", "space_group": "C2/m", "cell": {"a": 13.74, "b": 3.887, "c": 6.016, "beta": 105.31}, "sites": [["Fe", "2a", 0, 0, 0], ["Fe", "4i", 0.0923, 0, 0.4502], ["Pd", "4i", 0.1767, 0, 0.9096], ["Pd", "4i", 0.2769, 0, 0.3712], ["Pd", "4i", 0.4644, 0, 0.2676], ["Cu", "4i", 0.3614, 0, 0.8216]]}}, "values": {"formation_energy_eV_per_atom": -0.111, "energy_above_hull_meV_per_atom": 54, "cohesive_energy_eV_per_atom": 4.33, "band_gap_eV": 0.0, "states_at_fermi_level_per_eV_per_atom": 0.53, "unenhanced_sommerfeld_coefficient_mJ_per_K2_per_mol_of_atoms": 1.24, "density_g_per_cm3": 10.27, "volume_Å3_per_atom": 13.72, "magnetic_order": "ferromagnetic", "kind_of_order_is_decided_in_this_method": true, "net_moment_μB_per_formula_unit": 11.4, "dimensions_of_bonding": 3, "is_polar": false, "nearest_neighbours_Å": {"Pd–Cu": 2.56, "Fe–Pd": 2.59}, "neighbours": {"Fe1": "6 Pd (2 at 2.59 and 4 at 2.62 Å), 2 Fe at 2.65 Å and 4 Cu at 2.72 Å [cuboctahedron]", "Fe2": "8 Pd at 2.63 to 2.82 Å, 2 Fe at 2.65 and 2.73 Å and 2 Cu at 2.72 Å [cuboctahedron]", "Pd1": "2 Fe at 2.59 and 2.66 Å, 3 Cu (2 at 2.64 and 1 at 2.67 Å) and 7 Pd (3 at 2.73, 2 at 2.74 and 2 at 2.78 Å) [cuboctahedron]", "Pd2": "3 Cu (1 at 2.62 and 2 at 2.72 Å), 3 Fe (2 at 2.63 and 1 at 2.67 Å) and 6 Pd at 2.70 to 2.79 Å [cuboctahedron]", "Pd3": "2 Cu at 2.56 and 2.65 Å, 6 Fe (2 at 2.62, 2 at 2.63 and 2 at 2.82 Å) and 4 Pd (1 at 2.70, 2 at 2.73 and 1 at 2.79 Å) [cuboctahedron]", "Cu": "8 Pd at 2.56 to 2.72 Å and 4 Fe at 2.72 Å [cuboctahedron]"}, "shortest_distances_of_other_pairs_Å": {"Cu–Cu": 3.83}, "lowest_mixture_of_other_formulas": [{"formula": "FePd2Cu", "space_group": "I4/mmm", "share_of_atoms": 0.727, "formation_energy_eV_per_atom": -0.166, "structure_is_by_analogy": true}, {"formula": "FePd2", "space_group": "I4/mmm", "share_of_atoms": 0.273, "formation_energy_eV_per_atom": -0.161, "structure_is_from": "Alexandria"}], "energy_above_that_mixture_meV_per_atom": 54}, "run_times": {"relaxation_and_ground_state": ["The learned potential PET-OMat, first guess at the structure, which DFT may not use (11 atoms): 7 s on 4 vCPUs (Intel Xeon).", "r²SCAN single point, 2 runs (11 atoms): 17 s (336 k-points, light settings) and 18 s (72 k-points, spin-polarised) on 4 vCPUs (AMD EPYC).", "r²SCAN single point, 21 runs (spin-polarised): from 12 s (11 atoms, 336 k-points, light settings) to 87 s (44 atoms, 96 k-points, light settings) on 16 vCPUs, summing to 13 min.", "r²SCAN relaxation, 4 runs (spin-polarised): from 24 s (11 atoms, 240 k-points, 5 steps) to 90 s (22 atoms, 144 k-points, 6 steps) on 16 vCPUs (AMD EPYC), summing to 3.7 min.", "r²SCAN single point with band energies, 2 runs (11 atoms, 588 k-points, bands at 202 k-points, spin-polarised): 41 to 47 s each on 16 vCPUs (AMD EPYC).", "Together these used 4.8 vCPU-hours."]}}